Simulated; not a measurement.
{"defect": "a dangling bond on Si, backed by three N", "passivant": "CH₃", "place": "1.0 Å into the amorphous Si₃N₄ from interface 2, the N face, (000-1), of GaN under Si₃N₄", "stack": "Si₃N₄ on the polar faces of GaN", "series": ["one dangling bond's passivants (at H168, a dangling bond on Si, backed by three N) in a stack of Si₃N₄ on the polar faces of GaN, by the passivant", "CH₃ on the dangling bonds in a stack of Si₃N₄ on the polar faces of GaN", "CH₃, at the dangling bond that H168 leaves in a stack of Si₃N₄ on the polar faces of Al₀.₂₅Ga₀.₇₅N, and in stacks of the same bonding, by the channel's share of Al"], "model": "The clean cell has 292 atoms and is 11.5 × 11.5 Å in the plane. It repeats 12 Å of GaN and 11 Å of amorphous Si₃N₄, with no vacuum. In the plane the GaN has r²SCAN's lattice constant (a = 3.184 Å). The film is one small network of about 3.0 g/cm³, which stands in for the glass. 10% of its atoms are H, which its band edges and permittivity leave out. Interface 1 has 13 Ga–N bonds to the film. Interface 2 has seven N–Si bonds to the film, with three threefold N atoms left unbonded to it. Both faces' bonding was chosen by counting electrons, to fill every bond and to offset the crystal's polarisation. In r²SCAN the highest filled level, which lies mostly on N in the film, is 0.4 eV over the channel's valence edge. The cell has one twofold N atom, five fourfold N atoms and one fivefold Si atom. The cell is one of 48 networks that were annealed by switching bonds under a model of springs, with 21 H atoms on chosen sorts of site. The learned potential PET-MAD relaxed the lowest, and r²SCAN chose among eight for a low energy, a clean gap, a small field in the channel and a usual density. The cell was aged until 47 anneals and pushes with PET-MAD proposed nothing that r²SCAN put 0.01 eV lower. r²SCAN then relaxed its atoms and its period. A real interface has many local structures, and this is only one.", "method": "Plane-wave PAW DFT in our DFT code, with waves that fade out about a cutoff of 510 eV and end at 561, the one k-point (¼, ¼, ¼) and 0.01 eV of Gaussian smearing. The meta-GGA r²SCAN and the screened hybrid HSE06 each relaxed all the atoms, at a fixed lattice. The learned potential PET-MAD, which knows no charge, relaxed 12 starts of the bare defect and 70 with the passivant, and proposed their forms. Rough neutral single points, and then the relaxed states' orbitals, suggested which charges could be stable with the Fermi level between about 0.0 and 4.8 eV on HSE06's scale below. No charge past ±4 was tried, nor past ±2 in a cell that differs from the clean one only by an O atom or an added H. r²SCAN relaxed the likeliest forms, and any that were built by rule, with the charge +1, 0 or −1 when bare and +2, +1 or 0 with the passivant. In each charge that the passivated one held, it also relaxed any new form among the lowest two that another learned potential found from those forms and 32 or more distortions. For the passivated defect that search had two rounds, whose starts and forms are counted together, repeats included. The second had more and other distortions, and handed up to twice as many forms to r²SCAN. HSE06 relaxed the lowest of them, and further starts. Each charge's lowest state was then solved again with a free spin and a search for lower electronic states. A charge counts only if it stays at the defect, and its periodic images are removed by this study's own solution of Komsa and Pasquarello's model for layered dielectrics. The single points are only of the charges that HSE06 holds. So small a cell can't show a shallow level. A layer's band edges are calculated apart, in the same functional on a k-mesh, and lined up by the potential at its inner atoms. They are the bulk material's, and lack a thin layer's confinement, though a monolayer's are those of the lone sheet. A crystal's have r²SCAN's shift from spin–orbit coupling, which nothing else has, and a glass's lie in the tails of its bands. No energy has vibrations or temperature.", "known_errors": "Against 10 measured activation energies of H₂'s reaction with dangling bonds and of the H's loss, with zero-point terms, HSE06 was 0.35 eV off on average (16% of their size). That missed our marks, but beat predicting no change between like cases. The others' mean misses were: HISS 0.36 eV (17%), r²SCAN 0.39 eV (18%). At the Si and Ge of a channel, its barriers counted from H₂ in the gas were on average 0.33 eV too low (21%), and its energies to free an H atom 0.48 eV too high (18%). Some of the measured barriers count from H₂ dissolved in the oxide, which could move that first error by 0.1 eV (6%) either way. Those are all in Si, SiGe, SiC or SiO₂, and no other material's, passivant's or step's energy was checked. r²SCAN's anharmonic X–H stretches were on average 2.6% from 12 measured ones, some of them on free surfaces. That failed our check, as it did no better between like cases than predicting no change. Against 10 measured levels of dangling bonds at Si and SiC under SiO₂, HSE06 was 0.58 eV off on average (28% of the gap). That failed our check, as it did no better between like cases than predicting no change. On Si its +1/0 levels were on average 0.31 eV too low (28%), and its 0/−1 levels 0.13 eV too high (12%). On SiC those of a C adatom over a second-layer C, which may not be the measured centre, were 2.01 eV too high (62%). On the hollow site, which was tried afterwards, its +1/0 level was 0.43 eV too low (13%), and its 0/−1 level 0.92 eV too high (28%). Against 46 measured levels of main-group defects in bulk crystals, placed in the middle of such stacks' channels, HSE06 gave a value for 43, and was 0.13 eV off on average (7% of the gap). That missed our marks, but beat predicting no change between like cases. Against 24 measured levels of transition metals placed likewise, HSE06 was 0.18 eV off on average (13% of the gap). That passed our check. Against 9 measured levels in insulators, which are less surely assigned, HSE06 gave a value for 7, and was 0.54 eV off on average (8% of the insulator's calculated gap), mostly too low. That missed our marks, but beat predicting no change between like cases. Against 36 measured valence offsets at insulators, HSE06 was 0.73 eV off on average (36% of their size), mostly too low. That missed our marks, but beat predicting no change between like cases. HSE06's isotropic hyperfine couplings were a median of 22% from 9 measured ones. That missed our marks, but beat predicting no change between like cases. This stack's HSE06 barrier for holes from amorphous Si₃N₄ into GaN, at its (0001) face, is 0.10 eV (23%) over the median of 4 laboratories' measurements, which span 1.6 eV. This stack's HSE06 barrier for holes from GaN into amorphous Si₃N₄, at its (000-1) face, is 0.51 eV (11% of the latter layer's calculated gap) under the median of 2 laboratories' measurements. At the nitride's K centre (a dangling bond on Si with three N behind it), HSE06 had the neutral's spin on that Si, as measured, at 6 of 6 sites, and the measured negative U at 2 of 6 sites (with no value at 1). The mean of its two levels was 1.22 eV too low (27% of the gap). This is no independent check. A 4×4 k-mesh moved r²SCAN's formation energies of seven defects by up to 0.03 eV (about 1%) in a stack on Si that is 12 Å wide, and a Si vacancy's by 0.18 eV (about 5%) in one of 11 Å. The search for forms had one round unless the method says two, and it can miss a lower one, above all in a glass. After one round, a harder search put some charge over 0.1 eV lower in r²SCAN in 18 of 70 random defects, by 0.55 eV on average (19% of those formation energies) and up to 1.3. After two, a third round did so in 8 of 50 others, by 0.47 eV on average (23% of those formation energies) and up to 1.0. A state with fewer than two unpaired electrons had our DFT code's light search for lower electronic states, and its standard one lowered none of 180 such states. In 139 defects, VASP's r²SCAN levels on the same structures differed by 0.02 eV on average (0.8% of the first layer's HSE06 gap). In 73 cases drawn at random, a wider search from another seed found a passivated form over 0.1 eV lower in r²SCAN for 21, by up to 3.44 eV (74% of its binding energy). In 69 cases, VASP's r²SCAN binding energy on the same structures differed by 0.03 eV on average (0.5%).", "notes": ["The stack was built round an H atom at this site, so a larger passivant may have less room than one that was there as the insulator grew.", "In each charge the search preferred forms in which the passivant stays as a cap on that atom. One with other bonds can be lower.", "In HSE06 the valence band of amorphous Si₃N₄ reaches into the gap of GaN, to 0.31 eV, so a level or a Fermi level under that lies in that band.", "Bare: The defect may have further levels in its own layer's wider gap, since a charge whose orbital lies in the bands of GaN can't be kept on it here.", "Bare: At a level outside the gap of GaN, one of the two charges would in time give its carrier to those bands. It stays at the defect here, since this thin cell's gap is wider or its own atoms hold it.", "With the passivant: Other charges were tried only in r²SCAN, which gave none that HSE06 took up. This cell can't show a shallow level.", "With the passivant: The defect may have further levels in its own layer's wider gap, since a charge whose orbital lies in the bands of GaN can't be kept on it here."], "conventions": "Edges, levels and orbitals count from each functional's own valence edge of GaN, where that layer comes nearest to the bare defect. A built-in field makes that edge vary with depth, which moves any energy that changes the charge. A binding energy is what it takes to remove the passivant, and a reaction energy is negative where passivation gives energy off. A solid element has its r²SCAN structure, a dense k-mesh, and no spin unless it's Cr, Mn, Fe, Co or Ni. An energy at an edge or at mid-gap has the Fermi level there in GaN, and each defect in its lowest held charge. Atoms keep their numbers in the clean stack, added ones follow those, and z runs across the layers. Each near atom is at its periodic image nearest the defect, so a bond may cross the cell's edge. An IAO charge is an atom's charge in our DFT code's intrinsic atomic orbitals.", "band_edges_eV": {"HSE06": {"GaN": {"valence": 0.0, "conduction": 3.21}, "amorphous Si₃N₄": {"valence": 0.31, "conduction": 4.76}}, "HISS": {"GaN": {"valence": 0.0, "conduction": 4.06}, "amorphous Si₃N₄": {"valence": 0.24, "conduction": 5.52}}, "TASK": {"GaN": {"valence": 0.0, "conduction": 3.11}, "amorphous Si₃N₄": {"valence": 0.4, "conduction": 4.91}}, "r²SCAN": {"GaN": {"valence": 0.0, "conduction": 2.36}, "amorphous Si₃N₄": {"valence": 0.4, "conduction": 3.95}}, "G₀W₀ from HSE06, in the bulk crystal, on HSE06's scale, with no like correction to the defect's levels": {"known_error": "G₀W₀'s edges aren't shown to be better than the hybrids'. It has no vertex terms or vibrations, its gap of Si is 1.41 eV, or 26% over the 1.12 measured at room temperature, and a start from r²SCAN made seven crystals' gaps 6 to 15% narrower.", "GaN": {"valence": -0.8, "conduction": 3.11}}}, "binding_energy_eV": {"against a free CH₃ radical": {"with both in charge 0": {"HSE06": 2.58, "HISS": 2.77, "r²SCAN": 2.57}, "at the valence edge": {"HSE06": -0.48, "HISS": -0.59, "r²SCAN": 0.2}, "at mid-gap": {"HSE06": 1.12, "HISS": 1.44, "r²SCAN": 1.38}, "at the conduction edge": {"HSE06": 2.58, "HISS": 2.5, "r²SCAN": 2.56}}}, "reaction_energy_at_mid-gap_eV": {"exchanging atoms with graphite and H₂ molecules": {"HSE06": -0.01, "HISS": -0.44, "r²SCAN": -0.28}, "from CH₄, giving off 1/2 H₂": {"HSE06": 1.36, "HISS": 1.01, "r²SCAN": 0.96}}, "effect on the gap of GaN": {"bare, it has a deep level in the gap; with the passivant, it is neutral across the gap": ["HSE06", "HISS"], "bare, it has the charge +1 across the gap, as a fixed charge or an ionised donor; with the passivant, it is neutral across the gap": ["r²SCAN"]}, "lowest_held_charges_as_the_Fermi_level_rises_through_that_gap": {"bare": {"HSE06": ["+1", "0"], "HISS": ["+1", "0", "−1"], "TASK": ["+1", "0", "−1"], "r²SCAN": ["+1"]}, "passivated": {"HSE06": ["0"], "HISS": ["0"], "r²SCAN": ["0"]}}, "charge_transition_levels_eV": {"bare": {"+1/0": {"HSE06": 3.06, "HISS": 3.36, "TASK": 2.65, "r²SCAN": 2.37}, "0/−1": {"HSE06": 3.23, "HISS": 3.79, "TASK": 3.09, "r²SCAN": 2.71}}, "passivated": "No deep level was found."}, "agreement_of_the_functionals": {"spread_of_the_binding_energy_at_mid-gap": "0.32 eV, or 29% of HSE06's binding energy", "all_give_the_reaction_with_the_elements_one_sign": true, "all_give_one_effect_on_the_gap": false}, "bare_at_mid-gap_in_HSE06": [{"charge": "+1", "net_spin_moment_mu_B": 0, "atoms": [{"atom": "Si167", "bonds_angstrom": {"N259": 1.722, "N248": 1.754, "N8": 1.776, "N7": 1.936}, "bond_angles_degrees": [93.6, 105.9, 110.9, 113.9, 115.3, 115.9], "iao_charge": 1.46, "iao_charge_in_the_clean_stack": 1.28}], "new_bonds_angstrom": {"N7–Si167": 1.94}, "largest_move_of_a_host_atom_angstrom": {"within 5 Å": 1.27, "beyond": 0.14}, "included_correction_for_periodic_images_eV": 0.1}], "passivated_in_HSE06": [{"charge": "0", "net_spin_moment_mu_B": 0, "atoms": [{"atom": "C293", "bonds_angstrom": {"H296": 1.067, "H294": 1.082, "H295": 1.09, "Si167": 1.82}, "bond_angles_degrees": [103.8, 108.6, 109.6, 110.0, 111.4, 113.0], "iao_charge": -0.82}, {"atom": "H294", "bonds_angstrom": {"C293": 1.082}, "iao_charge": 0.15}, {"atom": "H295", "bonds_angstrom": {"C293": 1.09}, "iao_charge": 0.18}, {"atom": "H296", "bonds_angstrom": {"C293": 1.067}, "iao_charge": 0.19}, {"atom": "Si167", "bonds_angstrom": {"N259": 1.751, "N8": 1.755, "N248": 1.814, "C293": 1.82}, "bond_angles_degrees": [102.1, 104.3, 110.1, 111.1, 112.8, 116.1], "iao_charge": 1.42, "iao_charge_in_the_clean_stack": 1.28}], "new_bonds_angstrom": {"Si167–C293": 1.82, "C293–H294": 1.08, "C293–H295": 1.09, "C293–H296": 1.07}, "largest_move_of_a_host_atom_angstrom": {"within 5 Å": 0.17, "beyond": 0.05}, "included_correction_for_periodic_images_eV": 0.0, "near_atoms_angstrom": {"C293": [-0.04, 0.13, -0.02], "H296": [0.31, 0.3, -1.01], "H294": [0.58, 0.77, 0.59], "H295": [-1.09, 0.42, 0.04], "Si167": [0.24, -1.61, 0.41], "H163": [-0.61, 1.7, 1.37], "N8": [0.28, -1.56, 2.16], "N248": [1.81, -2.02, -0.41], "N273": [-0.14, -1.4, -2.47], "N259": [-1.03, -2.67, -0.17], "H174": [2.42, 1.02, 1.3], "N11": [-0.62, 1.61, 2.38], "Ga23": [-1.1, -0.24, 2.81], "N271": [-0.68, 1.68, -2.43], "Si227": [-1.3, -0.01, -2.82], "N252": [1.94, 0.6, -2.36], "N13": [2.45, 0.86, 2.31], "Si189": [1.55, -2.26, -2.15], "Si230": [3.13, 1.1, -1.12], "Si195": [-0.66, -2.92, -1.83], "Si212": [0.94, 1.87, -2.92], "N173": [2.65, 2.47, -0.27], "N5": [-2.79, -0.72, 2.25], "Ga27": [1.15, 2.12, 2.96], "Ga20": [-0.17, -3.35, 2.79]}}], "hydrogen's_vibrations_in_r²SCAN": {"charge": "0", "stretches_with_only_that_bond's_atoms_moving_per_cm": [{"bond": "C293–H296", "length_angstrom": 1.066, "with_H": {"harmonic": 3330, "anharmonic_fundamental": 3214}, "with_D": {"harmonic": 2445, "anharmonic_fundamental": 2382}}]}, "higher_forms_with_the_passivant": {"charge 0": {"r²SCAN": [{"eV_higher": 0.24, "net_spin_moment_mu_B": 0, "new_bonds_angstrom": {"Si167–C293": 1.84, "C293–H294": 1.08, "C293–H295": 1.08, "C293–H296": 1.08}}, {"eV_higher": 0.92, "net_spin_moment_mu_B": 0, "new_bonds_angstrom": {"H163–N263": 1.04, "Si167–C293": 1.82, "C293–H294": 1.08, "C293–H295": 1.09, "C293–H296": 1.07}, "broken_bonds_angstrom": {"N11–H163": 2.37}}]}}, "charges_tried_and_not_held_with_the_passivant": {"r²SCAN": {"+2": "a hole lay in the stack's own filled states, wholly or in part", "+1": "a hole lay in the stack's own filled states, wholly or in part"}}, "run_times": ["r²SCAN relaxation in our DFT code, 7 runs (291 to 292 atoms): 60 to 322 s each on 16 vCPUs (AMD EPYC).", "search of the defect's forms with the learned potential PET-MAD, 3 runs (291 to 295 atoms): 236 to 781 s each on 16 vCPUs (AMD EPYC, Intel Xeon).", "r²SCAN single point with a search for lower states in our DFT code, 4 runs (291 to 292 atoms): 124 to 329 s each on 16 vCPUs (AMD EPYC, Intel Xeon).", "r²SCAN rough single points on the proposed forms in our DFT code, 7 runs (291 to 295 atoms): 72 to 162 s each on 16 vCPUs (AMD EPYC, AMD EPYC 9755, Intel Xeon 6975P-C).", "HSE06 relaxation in our DFT code (292 atoms): 520 s on 16 vCPUs (AMD EPYC).", "HSE06 single point with a search for lower states in our DFT code (292 atoms): 599 s on 32 vCPUs (AMD EPYC).", "HSE06 relaxation in our DFT code, 3 runs (291 atoms): 21 to 39 s each on one H200.", "HSE06 single point with a search for lower states in our DFT code, 3 runs (291 atoms): 36 to 51 s each on one H200.", "HISS single point with a search for lower states in our DFT code, 3 runs (291 atoms): 60 to 78 s each on one H200.", "HISS single point with a search for lower states in our DFT code (292 atoms): 620 s on 32 vCPUs (AMD EPYC).", "TASK single point with a search for lower states in our DFT code, 4 runs (291 to 292 atoms): 135 to 543 s each on 16 vCPUs (AMD EPYC, Intel Xeon).", "r²SCAN relaxation in our DFT code, 16 runs (295 atoms): 12 to 34 s each on one H100.", "relaxations with a learned potential, and not DFT, 2 runs (295 atoms): 12 to 17 s each on one shared H100.", "r²SCAN single point with a search for lower states in our DFT code (295 atoms): 14 s on one H100.", "HSE06 relaxation in our DFT code (295 atoms): 23 s on one H100.", "HSE06 single point with a search for lower states in our DFT code (295 atoms): 39 s on one H100.", "HISS single point with a search for lower states in our DFT code (295 atoms): 88 s on one H100.", "r²SCAN displacements of hydrogen in our DFT code (295 atoms): 465 s on 16 vCPUs (Intel Xeon 6975P-C)."]}